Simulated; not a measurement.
{"formula": "ThAl4C4", "space_group": "I4/m", "property": "dielectric response", "method": {"name": "r²SCAN perturbation theory, at 0 K", "program": "dft", "known_error": "In our tests against measurements, in r²SCAN, electronic permittivities of main-group and closed-shell compounds were typically 4% too high (65 crystals)."}, "notes": ["The indices and the reflectance, at normal incidence, hold well below the gap and above the vibrations, and the polarisability is by Clausius and Mossotti's relation. A single permittivity is a mean over directions, and the single index and the reflectance follow from the mean electronic permittivity. The principal indices are listed lowest first, and the birefringence is their spread.", "Tensors have x along a and y in the plane of a and b, and a Born tensor is that of the atom at its site's listed position, with a row for each direction of the field.", "The listed frequencies are harmonic, at Γ and transverse, with each degenerate set given once, and a negative one is imaginary. Stability away from Γ wasn't calculated.", "The values leave out spin–orbit coupling."], "caution": "Some of these results are doubtful; see the notes after them.", "structure": {"cell": {"a": 8.223, "c": 3.333}, "sites": [["Th", "2a", 0, 0, 0], ["Al", "8h", 0.1798, 0.3584, 0], ["C", "8h", 0.2475, 0.5892, 0]], "relaxed_in": "r²SCAN", "starting_structure": "a calculated one from the Materials Project"}, "values": {"static_permittivity": null, "electronic_permittivity": 11.6, "ionic_permittivity": null, "refractive_index": 3.41, "principal_refractive_indices": [3.282, 3.471, 3.471], "birefringence": 0.189, "reflectance_below_the_gap": 0.299, "electronic_polarisability_Å3_per_formula_unit": 21.0, "static_permittivity_tensor": null, "electronic_permittivity_tensor": [[12.0, 0, 0], [0, 12.0, 0], [0, 0, 10.8]], "born_charges_e": [{"site": "Th", "mean": 6.66, "tensor": [[6.51, 0.27, 0], [-0.27, 6.51, 0], [0, 0, 6.96]]}, {"site": "Al", "mean": 2.29, "tensor": [[2.46, 0.18, 0], [0.37, 2.32, 0], [0, 0, 2.11]]}, {"site": "C", "mean": -3.96, "tensor": [[-3.87, 0.4, 0], [0.34, -4.16, 0], [0, 0, -3.85]]}], "infrared_active_frequencies_cm-1": [-24, 112, 355, 546, 599, 698], "permittivity_that_each_adds": null, "other_optical_frequencies_cm-1": [217, 245, 317, 319, 360, 403, 499, 580, 586, 601, 743, 811], "highest_polar_longitudinal_frequency_cm-1": 783}, "ground_state": {"method": "r²SCAN", "program": "dft", "energy_above_hull_meV_per_atom": 0, "magnetic_order": "none"}, "notes_on_the_results": {"notes": ["The least direct gap is only 0.57 eV in r²SCAN, whose gaps are usually too narrow, so the electronic permittivity and the figures that grow with it may be too large. In our tests r²SCAN's ε∞ was 7% above measurement in GaAs, but 29% in Cu₂O, whose band edge has d states.", "The static permittivity is too unsure to count as a result. A polar vibration, at 24i cm⁻¹, is too near zero to tell whether the crystal would distort, since for such a vibration a real frequency under 25 cm⁻¹ can't be told from an imaginary one. From the electrons and the real vibrations alone, the static permittivity would be 45.7 in the plane of a and b and 17.2 along c, with a mean of 36.2. That leaves out a polar vibration that came out imaginary or at zero, so a real crystal's value may be far higher for a field along that vibration's dipole.", "The lowest optical vibration's kinetic energy is 41% Al, 40% Th and 19% C, and the highest one's 92% C.", "With so narrow a gap the electronic permittivity can be far off.", "The structure's symmetry forbids piezoelectricity.", "The remaining notes are on the crystal's structure and ground state.", "In r²SCAN, a gap as narrow as this crystal's is often half the real one, or less."]}, "run_times": {"this_property": ["r²SCAN DFPT Γ-point phonons, permittivity and Born charges with their ground state (9 atoms, 375 k-points, 1,029-point k-mesh for the density and further k-points of its own for the field's response): 50 s on 16 vCPUs (AMD EPYC).", "r²SCAN DFPT Γ-point phonons with their ground state (9 atoms, 1,296 k-points): 39 s on 16 vCPUs (AMD EPYC).", "Together these used 24 vCPU-minutes."]}}